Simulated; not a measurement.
{"formula": "Pb2(C2O4)Cl2", "space_group": "C2/m", "property": "effective masses", "method": {"name": "r²SCAN without spin–orbit coupling or phonons, as the bare bands' conductivity masses, averaged over each edge's carriers at 300 K", "program": "The DFT code and BoltzTraP2 26.3.1"}, "notes": ["A carrier's mass is the harmonic mean over directions.", "The distance to the next band is the least at one k-point, among the states within 0.1 eV of the edge.", "Spin–orbit coupling on its heavy atoms can change the masses markedly.", "Values are capped at 50 mₑ. A heavier mass is only rough, and the interpolation's noise can make it far too light.", "Coordinates of k are in the reciprocal axes of the conventional cell.", "The remaining notes are on the crystal's structure and ground state.", "The gap in r²SCAN is typically 20 to 30% too narrow, by our tests."], "caution": "Some of these results are doubtful; see the notes after them.", "values": {"electron_mass_mₑ": 3.5, "electron_masses_by_direction_mₑ": {"along b": 1.6, "along a": 4.4, "normal to the ab plane": "over 50"}, "electron_density_of_states_mass_mₑ": 6.4, "effective_density_of_conduction_states_at_300_K_per_cm3": 4.1e+20, "conduction_bottom_at": "near k = (0.17, 0, −0.44)", "distance_to_the_next_conduction_band_eV": 1.29, "hole_mass_mₑ": 2.5, "hole_masses_by_direction_mₑ": {"along b": 1.5, "at 2° from a": 2.7, "at 2° from the normal to the ab plane": 6.3}, "hole_density_of_states_mass_mₑ": 6.6, "effective_density_of_valence_states_at_300_K_per_cm3": 4.2e+20, "valence_top_at": "near k = (0.56, 0.41, 0.19)", "distance_to_the_next_valence_band_eV": 0.1}, "structure": {"cell": {"a": 5.933, "b": 5.902, "c": 9.474, "beta": 95.64}, "sites": [["Pb", "4i", 0.2332, 0, 0.2758], ["C", "4g", 0, 0.3686, 0], ["O", "8j", 0.057, 0.2708, 0.8914], ["Cl", "4i", 0.2718, 0, 0.6164]], "relaxed_in": "r²SCAN", "starting_structure": "a calculated one from the Materials Project"}, "ground_state": {"method": "r²SCAN", "program": "dft", "energy_above_hull_meV_per_atom": 49, "magnetic_order": "none"}, "notes_on_the_results": {"notes": ["Electrons, whose edge lies at a point near k = (0.17, 0, −0.44): 1.61 mₑ along b, 4.40 along a and 81 normal to the ab plane, with a harmonic mean of 3.49. Their density-of-states mass, with all bands and valleys, is 6.41 mₑ. At the edge's own wavevector, the next band lies 1.60 eV higher. Among the states within 0.1 eV of the edge, that vertical distance falls to about 1.29 eV.", "HSE06 puts the valence top near k = (0.47, 0.43, 0.33), so the holes' masses may differ from these."], "on_the_method": {"known_error": "We have no test on bands as narrow as its electrons', whose masses depend strongly on the functional, and whose real carriers often hop as small polarons."}}, "run_times": {"this_property": ["r²SCAN single point with band energies, 2 runs (10 atoms, 64 k-points): 13 s (bands at 113 k-points) and 14 s (bands at 2 k-points) on 4 vCPUs (AMD EPYC).", "r²SCAN single point with band energies, 4 runs (10 atoms, 64 k-points): from 7 s (bands at 320 k-points) to 9 s (bands at 265 k-points) on 16 vCPUs (AMD EPYC), summing to 32 s.", "BoltzTraP2, band interpolation and Boltzmann transport (10 atoms, 3 bands, 627 irreducible k-points): 11 s on 4 vCPUs (AMD EPYC).", "Together these used 11 vCPU-minutes."]}}